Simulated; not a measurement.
{"formula": "ScMgNiIr", "space_group": "F-43m", "property": "magnetic moments under pressure", "method": {"name": "r²SCAN, from cells of slightly less and more volume with the shape and atoms relaxed, at 0 K", "program": "dft", "known_error": "In our tests of r²SCAN on three strongly magnetic metals, the net moment's fall with pressure was within 12% of the measured one in two of them, but three times too small in YFe₂, and in 29 crystals whose d ln m/d ln V was 1 or more, another meta-GGA found no magnetic order in half, and typically differed by a factor of two in the rest."}, "notes": ["The values leave out spin–orbit coupling."], "caution": "The crystal's structure or ground state is in some doubt; see the notes after the results.", "values": {"log_moment_slope_with_log_volume": 5.95, "hydrostatic_bulk_modulus_GPa": 132}, "structure": {"cell": {"a": 6.249}, "sites": [["Sc", "4a", 0, 0, 0], ["Mg", "4b", 0.5, 0.5, 0.5], ["Ni", "4c", 0.25, 0.25, 0.25], ["Ir", "4d", 0.75, 0.75, 0.75]], "relaxed_in": "r²SCAN", "starting_structure": "a calculated one from the Alexandria database"}, "ground_state": {"method": "r²SCAN", "program": "dft", "energy_above_hull_meV_per_atom": 67, "magnetic_order": "ferromagnetic", "kind_of_order_is_decided_in_this_method": false}, "notes_on_the_results": {"notes": ["With 2% less and more volume (steps of 0.02 in ln V), and the shape and atoms relaxed, in the same magnetic order, the pressure changes by +2.76 and −2.53 GPa, which is a bulk modulus of 132 GPa.", "The integral of the spin density's size, which is 0.19 μB per atom, changes by −12.23% when squeezed and by +11.56% when stretched, so d ln m/d ln V is 5.95. The net moment changes by −0.017 and +0.016 μB per formula unit.", "The remaining notes are on the crystal's structure and ground state.", "The magnetic order is undecided, since the lowest states are too close to rank with confidence. DFT often gives a metal weak moments that the real one lacks, so this one's may not be real."]}, "run_times": {"this_property": ["r²SCAN relaxation in a fixed cell, 3 runs (4 atoms, 15×15×15 k-mesh, spin-polarised, 1 step): 11 to 15 s each on 16 vCPUs (Intel Xeon), summing to 40 s."]}}